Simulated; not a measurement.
{"material": "amorphous Ge₀.₉Zr₀.₁O₂ on monolayer MoS₂", "family": "amorphous insulators on monolayer channels", "design": {"channel": "MoS2", "host": "Ge", "guest": "Zr", "share": 0.1, "nitrogen": 0}, "what": "one cell of amorphous Ge₀.₉Zr₀.₁O₂", "formula": "Zr4Ge34O76", "method": "Quenched from the melt with the learned potential PET-MAD, which also gave the vibrations, and relaxed with its cell in r²SCAN (our DFT code). The gap with vibrations is from one snapshot, so its difference from the gap at rest is noisy. A gap is at Γ. It passes over one filled level for every 20 anions, and up to as many empty ones that are spread over fewer than ten atoms. The optical permittivity is from r²SCAN in VASP.", "check_against_measurements": {"summary": "This method failed its check, against 20 barriers for holes by photoemission on MoS₂ and WS₂ of one or more layers. A change of insulator was 1.31 eV off (root mean square), where 0.5 was allowed and predicting no change gives 1.28. The values were 1.0 eV off, and the worst, one each of TiO₂ and ZnO, 2.5 eV. Three changes of channel on silica were 0.95 eV off, against 0.57. Six conduction edges by internal photoemission were from 0.4 eV too low to 1.4 eV too high. These figures are from before hydrogen was tethered to the anions in the melt. The channel's gap, which the barrier for electrons subtracts, is unchecked, as are the density, the permittivity and the bonds.", "properties": {}}, "caveats": ["By our own rule, a cell is partly crystallised if its cations' strongest Bragg peak is over half a perfect crystal's. Glassy ones have 0.15 to 0.4 of it, and some lie between.", "The hybrid's gaps of these glasses can miss those of real films by about 2 eV either way. Silica's is 9.9 eV against a measured 8.9 (Afanas'ev and Stesmans, 2000)."], "quench_ps": 14.7, "partly_crystallised": false, "density_g_cm3": 3.695, "optical_permittivity_zz": 2.678, "gap_ev": {"r2scan": 3.578, "hse06": 4.724, "dielectric_dependent_pbe0": 6.744, "dielectric_dependent_pbe0_with_vibrations": 6.365}, "cations": {"Ge": {"anions_around": 4.088, "median_bond_angstrom": 1.75}, "Zr": {"anions_around": 6.0, "median_bond_angstrom": 2.156}}, "largest_force_left_ev_angstrom": 0.034, "structure_from_learned_potential": {"lattice_angstrom": [[12.247, 0.0, 0.0], [0.0, 12.247, 0.0], [0.0, 0.0, 12.247]], "sites_fractional": [["O", 0.8805, 0.0718, 0.8135], ["O", 0.6068, 0.3951, 0.0251], ["O", 0.0938, 0.9115, 0.2589], ["Ge", 0.0765, 0.6584, 0.9436], ["Ge", 0.4672, 0.3906, 0.9959], ["O", 0.9861, 0.3153, 0.8828], ["O", 0.8931, 0.4621, 0.0535], ["Ge", 0.519, 0.2123, 0.8135], ["Ge", 0.8315, 0.8185, 0.2723], ["O", 0.1214, 0.7152, 0.8206], ["Ge", 0.9218, 0.4434, 0.9176], ["O", 0.015, 0.1331, 0.3164], ["O", 0.2775, 0.2918, 0.6116], ["Ge", 0.5875, 0.8728, 0.3229], ["Ge", 0.1196, 0.2734, 0.9278], ["Ge", 0.0418, 0.3923, 0.5375], ["Zr", 0.8182, 0.2252, 0.8165], ["O", 0.8113, 0.4269, 0.8247], ["Ge", 0.7122, 0.4864, 0.7332], ["O", 0.5026, 0.2622, 0.68], ["O", 0.254, 0.8499, 0.12], ["O", 0.5108, 0.3362, 0.2837], ["Ge", 0.4131, 0.3397, 0.6089], ["Ge", 0.2343, 0.7116, 0.1415], ["O", 0.9658, 0.2405, 0.1522], ["O", 0.4703, 0.0776, 0.8065], ["O", 0.8695, 0.9528, 0.2854], ["Ge", 0.4299, 0.4453, 0.2376], ["O", 0.3122, 0.4948, 0.2987], ["Ge", 0.1179, 0.0291, 0.9898], ["O", 0.4905, 0.7721, 0.298], ["O", 0.7089, 0.7991, 0.3408], ["O", 0.4147, 0.5104, 0.9303], ["O", 0.5897, 0.1819, 0.0899], ["O", 0.0923, 0.8145, 0.4698], ["Zr", 0.1472, 0.4811, 0.3034], ["Ge", 0.798, 0.3297, 0.5376], ["O", 0.022, 0.5396, 0.887], ["O", 0.6997, 0.4158, 0.6159], ["O", 0.3614, 0.6524, 0.1428], ["O", 0.4376, 0.2834, 0.9051], ["O", 0.3604, 0.4514, 0.7036], ["O", 0.0714, 0.9026, 0.6843], ["Ge", 0.9022, 0.3704, 0.1658], ["O", 0.286, 0.852, 0.7355], ["O", 0.6239, 0.7626, 0.8665], ["O", 0.2064, 0.0575, 0.1046], ["O", 0.3152, 0.9157, 0.3282], ["O", 0.5797, 0.986, 0.2354], ["O", 0.5028, 0.87, 0.6982], ["Zr", 0.907, 0.0762, 0.1875], ["Ge", 0.0866, 0.9376, 0.5462], ["O", 0.5983, 0.0665, 0.6139], ["O", 0.0952, 0.4247, 0.67], ["O", 0.5732, 0.7342, 0.0876], ["O", 0.7414, 0.6247, 0.7133], ["O", 0.7067, 0.366, 0.4247], ["O", 0.1551, 0.6831, 0.2662], ["O", 0.0031, 0.7487, 0.0283], ["Ge", 0.2936, 0.0301, 0.4148], ["Ge", 0.6268, 0.0449, 0.114], ["O", 0.1414, 0.9125, 0.9148], ["Ge", 0.4484, 0.5347, 0.7957], ["O", 0.8321, 0.2562, 0.6608], ["O", 0.9986, 0.0266, 0.0663], ["O", 0.1802, 0.324, 0.2935], ["O", 0.5554, 0.9307, 0.4476], ["O", 0.3996, 0.0998, 0.4769], ["O", 0.9935, 0.4449, 0.2466], ["O", 0.7643, 0.3315, 0.1896], ["O", 0.5321, 0.5484, 0.2272], ["O", 0.7657, 0.0654, 0.1188], ["Ge", 0.0716, 0.7898, 0.3302], ["Ge", 0.1542, 0.85, 0.7872], ["Ge", 0.5396, 0.0667, 0.4844], ["Ge", 0.7507, 0.7247, 0.8113], ["O", 0.7997, 0.772, 0.1405], ["O", 0.1798, 0.6287, 0.038], ["Ge", 0.8642, 0.7751, 0.016], ["Ge", 0.5537, 0.8215, 0.9781], ["O", 0.2087, 0.0086, 0.5262], ["Ge", 0.226, 0.9567, 0.2164], ["O", 0.6579, 0.2187, 0.8265], ["Ge", 0.2202, 0.3777, 0.7119], ["O", 0.4218, 0.8173, 0.9211], ["O", 0.1561, 0.2892, 0.0614], ["O", 0.418, 0.6612, 0.7425], ["Ge", 0.9759, 0.1577, 0.455], ["O", 0.9402, 0.7369, 0.3179], ["O", 0.2341, 0.0956, 0.2976], ["Ge", 0.8102, 0.9524, 0.828], ["O", 0.8224, 0.6721, 0.9245], ["O", 0.5774, 0.9573, 0.0122], ["O", 0.216, 0.3443, 0.8478], ["O", 0.673, 0.9851, 0.8144], ["O", 0.6002, 0.1729, 0.4151], ["O", 0.1256, 0.1346, 0.8941], ["O", 0.7986, 0.2613, 0.982], ["Ge", 0.4101, 0.7992, 0.7796], ["O", 0.9064, 0.4279, 0.5279], ["O", 0.9802, 0.0281, 0.519], ["O", 0.4716, 0.378, 0.4891], ["Ge", 0.4916, 0.6791, 0.1913], ["Ge", 0.6916, 0.2868, 0.0705], ["Ge", 0.578, 0.3149, 0.4067], ["O", 0.0679, 0.2526, 0.5139], ["O", 0.5792, 0.4821, 0.7895], ["O", 0.3869, 0.3892, 0.1119], ["Zr", 0.1331, 0.2088, 0.206], ["O", 0.8481, 0.2157, 0.4481], ["O", 0.8239, 0.8317, 0.7495], ["O", 0.1184, 0.4821, 0.4575], ["O", 0.8285, 0.9014, 0.9614], ["Ge", 0.5608, 0.9957, 0.7306]]}, "structure_after_r2scan": {"lattice_angstrom": [[12.361, 0.017, -0.309], [0.017, 12.133, -0.124], [-0.309, -0.124, 12.147]], "sites_fractional": [["O", 0.8647, 0.0653, 0.843], ["O", 0.6091, 0.4045, 0.038], ["O", 0.079, 0.9172, 0.2614], ["Ge", 0.0707, 0.6684, 0.9389], ["Ge", 0.4708, 0.4023, 0.9991], ["O", 0.9851, 0.3222, 0.8824], ["O", 0.9225, 0.4637, 0.057], ["Ge", 0.5242, 0.216, 0.8206], ["Ge", 0.83, 0.7933, 0.2738], ["O", 0.1118, 0.7279, 0.8194], ["Ge", 0.9231, 0.4544, 0.9147], ["O", 0.9965, 0.1382, 0.3], ["O", 0.2821, 0.277, 0.6176], ["Ge", 0.6032, 0.8857, 0.3205], ["Ge", 0.1184, 0.2782, 0.9326], ["Ge", 0.0396, 0.3926, 0.5306], ["Zr", 0.8206, 0.2251, 0.8259], ["O", 0.8082, 0.4282, 0.8257], ["Ge", 0.7078, 0.484, 0.7311], ["O", 0.5123, 0.2654, 0.6856], ["O", 0.2392, 0.8627, 0.1263], ["O", 0.5085, 0.3505, 0.2875], ["Ge", 0.4134, 0.3324, 0.6121], ["Ge", 0.2312, 0.7217, 0.1444], ["O", 0.9749, 0.2072, 0.1067], ["O", 0.47, 0.0828, 0.8072], ["O", 0.8587, 0.9272, 0.2447], ["Ge", 0.4298, 0.4617, 0.2399], ["O", 0.3135, 0.5147, 0.2957], ["Ge", 0.1136, 0.0266, 0.984], ["O", 0.4944, 0.8068, 0.2695], ["O", 0.7118, 0.7939, 0.3456], ["O", 0.4231, 0.5222, 0.9289], ["O", 0.598, 0.1855, 0.0927], ["O", 0.1112, 0.8209, 0.4734], ["Zr", 0.156, 0.4715, 0.2983], ["Ge", 0.7969, 0.3223, 0.542], ["O", 0.016, 0.55, 0.8744], ["O", 0.695, 0.4012, 0.6189], ["O", 0.3596, 0.669, 0.1353], ["O", 0.4428, 0.2912, 0.9072], ["O", 0.3603, 0.4458, 0.7061], ["O", 0.0714, 0.9176, 0.6861], ["Ge", 0.909, 0.3374, 0.1308], ["O", 0.2792, 0.8365, 0.7184], ["O", 0.6158, 0.7543, 0.8568], ["O", 0.1756, 0.0679, 0.1169], ["O", 0.3017, 0.9212, 0.34], ["O", 0.6263, 0.0048, 0.2472], ["O", 0.4924, 0.8761, 0.6865], ["Zr", 0.9225, 0.0463, 0.1616], ["Ge", 0.0922, 0.9456, 0.5481], ["O", 0.6052, 0.066, 0.6234], ["O", 0.1054, 0.4232, 0.6617], ["O", 0.5736, 0.7235, 0.0715], ["O", 0.7348, 0.622, 0.7038], ["O", 0.7064, 0.3659, 0.4253], ["O", 0.1545, 0.691, 0.2651], ["O", 0.99, 0.7517, 0.021], ["Ge", 0.2888, 0.0385, 0.4279], ["Ge", 0.6441, 0.0487, 0.1135], ["O", 0.1814, 0.928, 0.9087], ["Ge", 0.4518, 0.5374, 0.7928], ["O", 0.8302, 0.2475, 0.67], ["O", 0.9914, 0.983, 0.0295], ["O", 0.2141, 0.3253, 0.3039], ["O", 0.562, 0.9372, 0.4452], ["O", 0.4022, 0.1021, 0.4901], ["O", 0.022, 0.376, 0.2301], ["O", 0.7829, 0.3275, 0.1945], ["O", 0.5294, 0.5666, 0.2356], ["O", 0.7789, 0.076, 0.0928], ["Ge", 0.0735, 0.7932, 0.3352], ["Ge", 0.1593, 0.8566, 0.784], ["Ge", 0.5419, 0.0711, 0.4918], ["Ge", 0.7435, 0.7175, 0.811], ["O", 0.8062, 0.7133, 0.1529], ["O", 0.1727, 0.6375, 0.0379], ["Ge", 0.8499, 0.7485, 0.0261], ["Ge", 0.5566, 0.8227, 0.9703], ["O", 0.2095, 0.0244, 0.5406], ["Ge", 0.2106, 0.9668, 0.2271], ["O", 0.6625, 0.2171, 0.8452], ["Ge", 0.2247, 0.3684, 0.7136], ["O", 0.4246, 0.826, 0.9081], ["O", 0.1634, 0.3019, 0.0664], ["O", 0.4226, 0.6593, 0.7286], ["Ge", 0.9689, 0.1559, 0.4418], ["O", 0.9451, 0.7342, 0.3388], ["O", 0.2198, 0.1025, 0.3116], ["Ge", 0.7966, 0.945, 0.8587], ["O", 0.8079, 0.6497, 0.9248], ["O", 0.5693, 0.9548, 0.0294], ["O", 0.2147, 0.3404, 0.8503], ["O", 0.6595, 0.9726, 0.8323], ["O", 0.5928, 0.1797, 0.423], ["O", 0.1127, 0.1387, 0.8961], ["O", 0.8061, 0.2875, 0.9944], ["Ge", 0.4083, 0.7987, 0.7663], ["O", 0.904, 0.4216, 0.5401], ["O", 0.9823, 0.0238, 0.4995], ["O", 0.4673, 0.3791, 0.4954], ["Ge", 0.4926, 0.693, 0.1809], ["Ge", 0.6932, 0.2936, 0.079], ["Ge", 0.5745, 0.323, 0.4135], ["O", 0.0654, 0.2532, 0.4961], ["O", 0.5802, 0.4812, 0.7893], ["O", 0.3883, 0.4059, 0.1094], ["Zr", 0.1249, 0.2261, 0.2109], ["O", 0.8404, 0.2057, 0.4557], ["O", 0.8231, 0.8289, 0.7728], ["O", 0.1032, 0.4837, 0.4454], ["O", 0.7902, 0.8752, 0.9875], ["Ge", 0.5568, 0.9964, 0.734]]}, "run_times": ["r²SCAN and HSE06 on the channel in our DFT code, 2 runs (3 to 12 atoms): 8 to 30 s each on 16 vCPUs (AMD EPYC, Intel Xeon).", "melt, quench and vibrations of the glass with PET-MAD, 6 runs (114 atoms): 2,086 to 2,244 s each on 4 vCPUs (AMD EPYC).", "r²SCAN relaxation of the glass in our DFT code, 6 runs (114 atoms): 181 to 609 s each on 16 vCPUs (AMD EPYC, Intel Xeon).", "levels of the glass in our DFT code, once with HSE06 and twice with dielectric-dependent PBE0, 6 runs (114 atoms): 412 to 1,887 s each on 16 vCPUs (AMD EPYC, Intel Xeon).", "melt and quench of the film with PET-MAD, 16 runs (135 atoms): 2,010 to 2,545 s each on 4 vCPUs (AMD EPYC).", "relaxation of the sheet on the film with PET-MAD and D3, 16 runs (171 atoms): 427 to 682 s each on 4 vCPUs (AMD EPYC).", "r²SCAN+rVV10 relaxation of the stack in our DFT code, 16 runs (171 atoms): 68 to 166 s each on 16 vCPUs (AMD EPYC, Intel Xeon)."]}